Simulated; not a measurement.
{"series": "A molecule breaks one of a surface atom's bonds (the etchant: HF; the surface: Si₀.₅Ge₀.₅(100), with OH on each dimer's Si and H on its Ge, on alternate sides of the row; the site: 6; the bond: to OH; the atom's end groups: (OH); the atom's bonds to the solid: 3)", "what_changes": "the proton's relay", "about": "These values are gathered from the members' own records, and the series may have further members that aren't given here. A pair of members is compared in the methods that have both. The methods disagree on it if two put it in opposite orders, each by more than any stated margin, and it's otherwise too close to tell if one is within that margin. Signs are counted likewise. A percentage is null where the mean size is within the margin. Agreement between methods doesn't show that they're right.", "quantities": [{"quantity": "the barrier from the lowest earlier minimum on the surface to the saddle, in eV", "methods_and_checks": ["Plane-wave PAW DFT on slabs in VASP 6.6.1, with no zero-point terms. A learned potential proposed the structures, r²SCAN+rVV10 converged them, and any other method is a single point on those. Where 17 saddles from the same search were set against experiments, mostly for small molecules on silicon and metals, r²SCAN+rVV10's energy from the gas was off by 0.38 eV on average (70% of their mean size), and too low in 16. Against seven measured activation energies of eliminations from silanes, halodisilanes and germanes in the gas, r²SCAN+rVV10 with zero-point terms was off by 0.18 eV on average (8%), and missed our mark on the changes between like reactions (0.28 eV off, or about 100% of their mean size). On those molecules ωB97M-V (7%) and CCSD(T) (5%) met our marks. The highest step of one atom's removal didn't predict the measured activation energies of eight whole etches of Si and SiO₂, and missed our mark. Three of those, all by halogens or their atoms, had a stage for which no path to a stable product was found, and the other five were off by 0.8 eV on average (about 80%). These checks, and any counts of repeated searches, are from calculations in our DFT code, another code. The quickest 26 of 28 steps that were searched afresh in both codes had the same sort of outcome, though in one a search found only a part of the path. Their r²SCAN+rVV10 barriers and other energies differed by a mean 0.018 eV (under 2%), and by at most 0.05 eV but for two reaction energies (0.13 and 0.28 eV), whose searches probably found different products. The other 2 weren't compared. RPBE has no dispersion term, so can put a state that dispersion binds, as it does a large adsorbed molecule, far too high. The methods' agreement is therefore also counted without it. A value “on a cluster” is a hybrid's on the slab, corrected to the named method on a cluster that is cut from it, and so isn't independent of that hybrid's."], "members": [{"member": "HF", "note": "Its own record lists a doubt.", "r²SCAN+rVV10": 0.91, "CCSD(T) on a cluster": 1.17, "HSE06-D3(BJ)": 1.03, "rev-vdW-DF2": 0.86, "RPBE": 1.04, "ωB97M-V on a cluster": 1.01}, {"member": "H₂O", "note": "Only a part of the step has a saddle."}, {"member": "none", "note": "Its own record lists a doubt.", "r²SCAN+rVV10": 1.13, "CCSD(T) on a cluster": 1.31, "HSE06-D3(BJ)": 1.21, "rev-vdW-DF2": 1.03, "RPBE": 1.13, "ωB97M-V on a cluster": 1.17}], "agreement": {"margin": 0.03, "all methods but CCSD(T) on a cluster and RPBE and ωB97M-V on a cluster": {"on_each_member's_sign": {"agree": 2, "disagree": 0}, "on_each_pair's_order": {"agree": 1, "disagree": 0}}, "all methods": {"on_each_member's_sign": {"agree": 2, "disagree": 0}, "on_each_pair's_order": {"agree": 1, "disagree": 0}}, "HSE06-D3(BJ) against r²SCAN+rVV10": {"on_each_member's_sign": {"agree": 2, "disagree": 0}, "on_each_pair's_order": {"agree": 1, "disagree": 0}, "mean_difference": 0.1, "mean_absolute_difference_as_percent_of_the_mean_size": 9.8, "mean_absolute_difference_in_changes_between_members_as_percent_of_their_mean_size": 18.2}, "rev-vdW-DF2 against r²SCAN+rVV10": {"on_each_member's_sign": {"agree": 2, "disagree": 0}, "on_each_pair's_order": {"agree": 1, "disagree": 0}, "mean_difference": -0.075, "mean_absolute_difference_as_percent_of_the_mean_size": 7.4, "mean_absolute_difference_in_changes_between_members_as_percent_of_their_mean_size": 22.7}, "CCSD(T) on a cluster against r²SCAN+rVV10": {"on_each_member's_sign": {"agree": 2, "disagree": 0}, "on_each_pair's_order": {"agree": 1, "disagree": 0}, "mean_difference": 0.22, "mean_absolute_difference_as_percent_of_the_mean_size": 21.6, "mean_absolute_difference_in_changes_between_members_as_percent_of_their_mean_size": 36.4}, "RPBE against r²SCAN+rVV10": {"on_each_member's_sign": {"agree": 2, "disagree": 0}, "on_each_pair's_order": {"agree": 1, "disagree": 0}, "mean_difference": 0.065, "mean_absolute_difference_as_percent_of_the_mean_size": 6.4, "mean_absolute_difference_in_changes_between_members_as_percent_of_their_mean_size": 59.1}, "ωB97M-V on a cluster against r²SCAN+rVV10": {"on_each_member's_sign": {"agree": 2, "disagree": 0}, "on_each_pair's_order": {"agree": 1, "disagree": 0}, "mean_difference": 0.07, "mean_absolute_difference_as_percent_of_the_mean_size": 6.9, "mean_absolute_difference_in_changes_between_members_as_percent_of_their_mean_size": 27.3}}}, {"quantity": "the largest rise on the whole way from the reactants to the products, any desorption included, in eV", "methods_and_checks": ["Plane-wave PAW DFT on slabs in VASP 6.6.1, with no zero-point terms. A learned potential proposed the structures, r²SCAN+rVV10 converged them, and any other method is a single point on those. Where 17 saddles from the same search were set against experiments, mostly for small molecules on silicon and metals, r²SCAN+rVV10's energy from the gas was off by 0.38 eV on average (70% of their mean size), and too low in 16. Against seven measured activation energies of eliminations from silanes, halodisilanes and germanes in the gas, r²SCAN+rVV10 with zero-point terms was off by 0.18 eV on average (8%), and missed our mark on the changes between like reactions (0.28 eV off, or about 100% of their mean size). On those molecules ωB97M-V (7%) and CCSD(T) (5%) met our marks. The highest step of one atom's removal didn't predict the measured activation energies of eight whole etches of Si and SiO₂, and missed our mark. Three of those, all by halogens or their atoms, had a stage for which no path to a stable product was found, and the other five were off by 0.8 eV on average (about 80%). These checks, and any counts of repeated searches, are from calculations in our DFT code, another code. The quickest 26 of 28 steps that were searched afresh in both codes had the same sort of outcome, though in one a search found only a part of the path. Their r²SCAN+rVV10 barriers and other energies differed by a mean 0.018 eV (under 2%), and by at most 0.05 eV but for two reaction energies (0.13 and 0.28 eV), whose searches probably found different products. The other 2 weren't compared. RPBE has no dispersion term, so can put a state that dispersion binds, as it does a large adsorbed molecule, far too high. The methods' agreement is therefore also counted without it. A value “on a cluster” is a hybrid's on the slab, corrected to the named method on a cluster that is cut from it, and so isn't independent of that hybrid's."], "members": [{"member": "HF", "note": "Its own record lists a doubt. It includes the relay's own desorption.", "r²SCAN+rVV10": 1.06, "CCSD(T) on a cluster": 1.17, "HSE06-D3(BJ)": 1.03, "rev-vdW-DF2": 1.01, "RPBE": 1.04, "ωB97M-V on a cluster": 1.01}, {"member": "H₂O", "note": "Its own record lists a doubt. It includes the relay's own desorption.", "r²SCAN+rVV10": 1.0, "CCSD(T) on a cluster": 0.86, "HSE06-D3(BJ)": 0.93, "rev-vdW-DF2": 0.92, "RPBE": 0.91, "ωB97M-V on a cluster": 0.86}, {"member": "none", "note": "Its own record lists a doubt.", "r²SCAN+rVV10": 1.13, "CCSD(T) on a cluster": 1.31, "HSE06-D3(BJ)": 1.21, "rev-vdW-DF2": 1.03, "RPBE": 1.13, "ωB97M-V on a cluster": 1.17}], "agreement": {"margin": 0.03, "all methods but CCSD(T) on a cluster and RPBE and ωB97M-V on a cluster": {"on_each_member's_sign": {"agree": 3, "disagree": 0}, "on_each_pair's_order": {"agree": 2, "disagree": 0, "too_close_to_tell": 1}}, "all methods": {"on_each_member's_sign": {"agree": 3, "disagree": 0}, "on_each_pair's_order": {"agree": 2, "disagree": 0, "too_close_to_tell": 1}}, "HSE06-D3(BJ) against r²SCAN+rVV10": {"on_each_member's_sign": {"agree": 3, "disagree": 0}, "on_each_pair's_order": {"agree": 3, "disagree": 0}, "mean_difference": -0.00667, "mean_absolute_difference_as_percent_of_the_mean_size": 5.6, "mean_absolute_difference_in_changes_between_members_as_percent_of_their_mean_size": 115.4}, "rev-vdW-DF2 against r²SCAN+rVV10": {"on_each_member's_sign": {"agree": 3, "disagree": 0}, "on_each_pair's_order": {"agree": 2, "disagree": 0, "too_close_to_tell": 1}, "mean_difference": -0.0767, "mean_absolute_difference_as_percent_of_the_mean_size": 7.2, "mean_absolute_difference_in_changes_between_members_as_percent_of_their_mean_size": 38.5}, "CCSD(T) on a cluster against r²SCAN+rVV10": {"on_each_member's_sign": {"agree": 3, "disagree": 0}, "on_each_pair's_order": {"agree": 3, "disagree": 0}, "mean_difference": 0.05, "mean_absolute_difference_as_percent_of_the_mean_size": 13.5, "mean_absolute_difference_in_changes_between_members_as_percent_of_their_mean_size": 246.2}, "RPBE against r²SCAN+rVV10": {"on_each_member's_sign": {"agree": 3, "disagree": 0}, "on_each_pair's_order": {"agree": 3, "disagree": 0}, "mean_difference": -0.0367, "mean_absolute_difference_as_percent_of_the_mean_size": 3.4, "mean_absolute_difference_in_changes_between_members_as_percent_of_their_mean_size": 69.2}, "ωB97M-V on a cluster against r²SCAN+rVV10": {"on_each_member's_sign": {"agree": 3, "disagree": 0}, "on_each_pair's_order": {"agree": 3, "disagree": 0}, "mean_difference": -0.05, "mean_absolute_difference_as_percent_of_the_mean_size": 7.2, "mean_absolute_difference_in_changes_between_members_as_percent_of_their_mean_size": 138.5}}}, {"quantity": "the saddle's energy from the gas, in eV", "methods_and_checks": ["Plane-wave PAW DFT on slabs in VASP 6.6.1, with no zero-point terms. A learned potential proposed the structures, r²SCAN+rVV10 converged them, and any other method is a single point on those. Where 17 saddles from the same search were set against experiments, mostly for small molecules on silicon and metals, r²SCAN+rVV10's energy from the gas was off by 0.38 eV on average (70% of their mean size), and too low in 16. Against seven measured activation energies of eliminations from silanes, halodisilanes and germanes in the gas, r²SCAN+rVV10 with zero-point terms was off by 0.18 eV on average (8%), and missed our mark on the changes between like reactions (0.28 eV off, or about 100% of their mean size). On those molecules ωB97M-V (7%) and CCSD(T) (5%) met our marks. The highest step of one atom's removal didn't predict the measured activation energies of eight whole etches of Si and SiO₂, and missed our mark. Three of those, all by halogens or their atoms, had a stage for which no path to a stable product was found, and the other five were off by 0.8 eV on average (about 80%). These checks, and any counts of repeated searches, are from calculations in our DFT code, another code. The quickest 26 of 28 steps that were searched afresh in both codes had the same sort of outcome, though in one a search found only a part of the path. Their r²SCAN+rVV10 barriers and other energies differed by a mean 0.018 eV (under 2%), and by at most 0.05 eV but for two reaction energies (0.13 and 0.28 eV), whose searches probably found different products. The other 2 weren't compared. RPBE has no dispersion term, so can put a state that dispersion binds, as it does a large adsorbed molecule, far too high. The methods' agreement is therefore also counted without it. A value “on a cluster” is a hybrid's on the slab, corrected to the named method on a cluster that is cut from it, and so isn't independent of that hybrid's."], "members": [{"member": "HF", "note": "Its own record lists a doubt.", "r²SCAN+rVV10": -0.55, "CCSD(T) on a cluster": -0.09, "HSE06-D3(BJ)": -0.29, "rev-vdW-DF2": -0.53, "RPBE": 0.36, "ωB97M-V on a cluster": -0.31}, {"member": "H₂O", "note": "Only a part of the step has a saddle."}, {"member": "none", "note": "Its own record lists a doubt.", "r²SCAN+rVV10": 0.42, "CCSD(T) on a cluster": 0.71, "HSE06-D3(BJ)": 0.57, "rev-vdW-DF2": 0.37, "RPBE": 0.78, "ωB97M-V on a cluster": 0.54}], "agreement": {"margin": 0.03, "all methods but CCSD(T) on a cluster and RPBE and ωB97M-V on a cluster": {"on_each_member's_sign": {"agree": 2, "disagree": 0}, "on_each_pair's_order": {"agree": 1, "disagree": 0}}, "all methods": {"on_each_member's_sign": {"agree": 1, "disagree": 1}, "on_each_pair's_order": {"agree": 1, "disagree": 0}}, "HSE06-D3(BJ) against r²SCAN+rVV10": {"on_each_member's_sign": {"agree": 2, "disagree": 0}, "on_each_pair's_order": {"agree": 1, "disagree": 0}, "mean_difference": 0.205, "mean_absolute_difference_as_percent_of_the_mean_size": 42.3, "mean_absolute_difference_in_changes_between_members_as_percent_of_their_mean_size": 11.3}, "rev-vdW-DF2 against r²SCAN+rVV10": {"on_each_member's_sign": {"agree": 2, "disagree": 0}, "on_each_pair's_order": {"agree": 1, "disagree": 0}, "mean_difference": -0.015, "mean_absolute_difference_as_percent_of_the_mean_size": 7.2, "mean_absolute_difference_in_changes_between_members_as_percent_of_their_mean_size": 7.2}, "CCSD(T) on a cluster against r²SCAN+rVV10": {"on_each_member's_sign": {"agree": 2, "disagree": 0}, "on_each_pair's_order": {"agree": 1, "disagree": 0}, "mean_difference": 0.375, "mean_absolute_difference_as_percent_of_the_mean_size": 77.3, "mean_absolute_difference_in_changes_between_members_as_percent_of_their_mean_size": 17.5}, "RPBE against r²SCAN+rVV10": {"on_each_member's_sign": {"agree": 1, "disagree": 1}, "on_each_pair's_order": {"agree": 1, "disagree": 0}, "mean_difference": 0.635, "mean_absolute_difference_as_percent_of_the_mean_size": 130.9, "mean_absolute_difference_in_changes_between_members_as_percent_of_their_mean_size": 56.7}, "ωB97M-V on a cluster against r²SCAN+rVV10": {"on_each_member's_sign": {"agree": 2, "disagree": 0}, "on_each_pair's_order": {"agree": 1, "disagree": 0}, "mean_difference": 0.18, "mean_absolute_difference_as_percent_of_the_mean_size": 37.1, "mean_absolute_difference_in_changes_between_members_as_percent_of_their_mean_size": 12.4}}}, {"quantity": "the adsorption energy, in eV", "methods_and_checks": ["Plane-wave PAW DFT on slabs in VASP 6.6.1, with no zero-point terms. A learned potential proposed the structures, r²SCAN+rVV10 converged them, and any other method is a single point on those. Where 17 saddles from the same search were set against experiments, mostly for small molecules on silicon and metals, r²SCAN+rVV10's energy from the gas was off by 0.38 eV on average (70% of their mean size), and too low in 16. Against seven measured activation energies of eliminations from silanes, halodisilanes and germanes in the gas, r²SCAN+rVV10 with zero-point terms was off by 0.18 eV on average (8%), and missed our mark on the changes between like reactions (0.28 eV off, or about 100% of their mean size). On those molecules ωB97M-V (7%) and CCSD(T) (5%) met our marks. The highest step of one atom's removal didn't predict the measured activation energies of eight whole etches of Si and SiO₂, and missed our mark. Three of those, all by halogens or their atoms, had a stage for which no path to a stable product was found, and the other five were off by 0.8 eV on average (about 80%). These checks, and any counts of repeated searches, are from calculations in our DFT code, another code. The quickest 26 of 28 steps that were searched afresh in both codes had the same sort of outcome, though in one a search found only a part of the path. Their r²SCAN+rVV10 barriers and other energies differed by a mean 0.018 eV (under 2%), and by at most 0.05 eV but for two reaction energies (0.13 and 0.28 eV), whose searches probably found different products. The other 2 weren't compared. RPBE has no dispersion term, so can put a state that dispersion binds, as it does a large adsorbed molecule, far too high. The methods' agreement is therefore also counted without it. A value “on a cluster” is a hybrid's on the slab, corrected to the named method on a cluster that is cut from it, and so isn't independent of that hybrid's."], "members": [{"member": "HF", "note": "Its own record lists a doubt.", "r²SCAN+rVV10": -1.46, "CCSD(T) on a cluster": -1.26, "HSE06-D3(BJ)": -1.32, "rev-vdW-DF2": -1.39, "RPBE": -0.68, "ωB97M-V on a cluster": -1.31}, {"member": "H₂O", "note": "Its own record lists a doubt.", "r²SCAN+rVV10": -1.39, "CCSD(T) on a cluster": -1.19, "HSE06-D3(BJ)": -1.27, "rev-vdW-DF2": -1.29, "RPBE": -0.59, "ωB97M-V on a cluster": -1.24}, {"member": "none", "note": "Its own record lists a doubt.", "r²SCAN+rVV10": -0.7, "CCSD(T) on a cluster": -0.6, "HSE06-D3(BJ)": -0.64, "rev-vdW-DF2": -0.67, "RPBE": -0.34, "ωB97M-V on a cluster": -0.63}], "agreement": {"margin": 0.03, "all methods but CCSD(T) on a cluster and RPBE and ωB97M-V on a cluster": {"on_each_member's_sign": {"agree": 3, "disagree": 0}, "on_each_pair's_order": {"agree": 3, "disagree": 0}}, "all methods": {"on_each_member's_sign": {"agree": 3, "disagree": 0}, "on_each_pair's_order": {"agree": 3, "disagree": 0}}, "HSE06-D3(BJ) against r²SCAN+rVV10": {"on_each_member's_sign": {"agree": 3, "disagree": 0}, "on_each_pair's_order": {"agree": 3, "disagree": 0}, "mean_difference": 0.107, "mean_absolute_difference_as_percent_of_the_mean_size": 9.0, "mean_absolute_difference_in_changes_between_members_as_percent_of_their_mean_size": 10.5}, "rev-vdW-DF2 against r²SCAN+rVV10": {"on_each_member's_sign": {"agree": 3, "disagree": 0}, "on_each_pair's_order": {"agree": 3, "disagree": 0}, "mean_difference": 0.0667, "mean_absolute_difference_as_percent_of_the_mean_size": 5.6, "mean_absolute_difference_in_changes_between_members_as_percent_of_their_mean_size": 9.2}, "CCSD(T) on a cluster against r²SCAN+rVV10": {"on_each_member's_sign": {"agree": 3, "disagree": 0}, "on_each_pair's_order": {"agree": 3, "disagree": 0}, "mean_difference": 0.167, "mean_absolute_difference_as_percent_of_the_mean_size": 14.1, "mean_absolute_difference_in_changes_between_members_as_percent_of_their_mean_size": 13.2}, "RPBE against r²SCAN+rVV10": {"on_each_member's_sign": {"agree": 3, "disagree": 0}, "on_each_pair's_order": {"agree": 3, "disagree": 0}, "mean_difference": 0.647, "mean_absolute_difference_as_percent_of_the_mean_size": 54.6, "mean_absolute_difference_in_changes_between_members_as_percent_of_their_mean_size": 57.9}, "ωB97M-V on a cluster against r²SCAN+rVV10": {"on_each_member's_sign": {"agree": 3, "disagree": 0}, "on_each_pair's_order": {"agree": 3, "disagree": 0}, "mean_difference": 0.123, "mean_absolute_difference_as_percent_of_the_mean_size": 10.4, "mean_absolute_difference_in_changes_between_members_as_percent_of_their_mean_size": 10.5}}}, {"quantity": "the reaction energy, in eV", "methods_and_checks": ["Plane-wave PAW DFT on slabs in VASP 6.6.1, with no zero-point terms. A learned potential proposed the structures, r²SCAN+rVV10 converged them, and any other method is a single point on those. Where 17 saddles from the same search were set against experiments, mostly for small molecules on silicon and metals, r²SCAN+rVV10's energy from the gas was off by 0.38 eV on average (70% of their mean size), and too low in 16. Against seven measured activation energies of eliminations from silanes, halodisilanes and germanes in the gas, r²SCAN+rVV10 with zero-point terms was off by 0.18 eV on average (8%), and missed our mark on the changes between like reactions (0.28 eV off, or about 100% of their mean size). On those molecules ωB97M-V (7%) and CCSD(T) (5%) met our marks. The highest step of one atom's removal didn't predict the measured activation energies of eight whole etches of Si and SiO₂, and missed our mark. Three of those, all by halogens or their atoms, had a stage for which no path to a stable product was found, and the other five were off by 0.8 eV on average (about 80%). These checks, and any counts of repeated searches, are from calculations in our DFT code, another code. The quickest 26 of 28 steps that were searched afresh in both codes had the same sort of outcome, though in one a search found only a part of the path. Their r²SCAN+rVV10 barriers and other energies differed by a mean 0.018 eV (under 2%), and by at most 0.05 eV but for two reaction energies (0.13 and 0.28 eV), whose searches probably found different products. The other 2 weren't compared. RPBE has no dispersion term, so can put a state that dispersion binds, as it does a large adsorbed molecule, far too high. The methods' agreement is therefore also counted without it. A value “on a cluster” is a hybrid's on the slab, corrected to the named method on a cluster that is cut from it, and so isn't independent of that hybrid's. A relay comes back unchanged, so it can't change this energy. Any differences here only show which forms of the surface and the product each case's search found."], "members": [{"member": "HF", "note": "Its own record lists a doubt.", "r²SCAN+rVV10": -0.4, "CCSD(T) on a cluster": -0.38, "HSE06-D3(BJ)": -0.36, "rev-vdW-DF2": -0.38, "RPBE": -0.45, "ωB97M-V on a cluster": -0.39}, {"member": "H₂O", "note": "Its own record lists a doubt.", "r²SCAN+rVV10": -0.39, "CCSD(T) on a cluster": -0.36, "HSE06-D3(BJ)": -0.34, "rev-vdW-DF2": -0.37, "RPBE": -0.44, "ωB97M-V on a cluster": -0.38}, {"member": "none", "note": "Its own record lists a doubt.", "r²SCAN+rVV10": -0.4, "CCSD(T) on a cluster": -0.37, "HSE06-D3(BJ)": -0.35, "rev-vdW-DF2": -0.37, "RPBE": -0.45, "ωB97M-V on a cluster": -0.39}], "agreement": {"margin": 0.03, "all methods but CCSD(T) on a cluster and RPBE and ωB97M-V on a cluster": {"on_each_member's_sign": {"agree": 3, "disagree": 0}, "on_each_pair's_order": {"agree": 0, "disagree": 0, "too_close_to_tell": 3}}, "all methods": {"on_each_member's_sign": {"agree": 3, "disagree": 0}, "on_each_pair's_order": {"agree": 0, "disagree": 0, "too_close_to_tell": 3}}, "HSE06-D3(BJ) against r²SCAN+rVV10": {"on_each_member's_sign": {"agree": 3, "disagree": 0}, "on_each_pair's_order": {"agree": 0, "disagree": 0, "too_close_to_tell": 3}, "mean_difference": 0.0467, "mean_absolute_difference_as_percent_of_the_mean_size": 11.8, "mean_absolute_difference_in_changes_between_members_as_percent_of_their_mean_size": null}, "rev-vdW-DF2 against r²SCAN+rVV10": {"on_each_member's_sign": {"agree": 3, "disagree": 0}, "on_each_pair's_order": {"agree": 0, "disagree": 0, "too_close_to_tell": 3}, "mean_difference": 0.0233, "mean_absolute_difference_as_percent_of_the_mean_size": 5.9, "mean_absolute_difference_in_changes_between_members_as_percent_of_their_mean_size": null}, "CCSD(T) on a cluster against r²SCAN+rVV10": {"on_each_member's_sign": {"agree": 3, "disagree": 0}, "on_each_pair's_order": {"agree": 0, "disagree": 0, "too_close_to_tell": 3}, "mean_difference": 0.0267, "mean_absolute_difference_as_percent_of_the_mean_size": 6.7, "mean_absolute_difference_in_changes_between_members_as_percent_of_their_mean_size": null}, "RPBE against r²SCAN+rVV10": {"on_each_member's_sign": {"agree": 3, "disagree": 0}, "on_each_pair's_order": {"agree": 0, "disagree": 0, "too_close_to_tell": 3}, "mean_difference": -0.05, "mean_absolute_difference_as_percent_of_the_mean_size": 12.6, "mean_absolute_difference_in_changes_between_members_as_percent_of_their_mean_size": null}, "ωB97M-V on a cluster against r²SCAN+rVV10": {"on_each_member's_sign": {"agree": 3, "disagree": 0}, "on_each_pair's_order": {"agree": 0, "disagree": 0, "too_close_to_tell": 3}, "mean_difference": 0.01, "mean_absolute_difference_as_percent_of_the_mean_size": 2.5, "mean_absolute_difference_in_changes_between_members_as_percent_of_their_mean_size": null}}}]}